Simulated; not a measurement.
{"formula": "Y3Ga5O12", "space_group": "Ia-3d", "property": "a first look at the mean thermal expansion and, from orthorhombic up, each axis's", "method": {"name": "quasi-harmonic phonons in a learned potential, starting from the crystal as relaxed in r²SCAN", "program": "the learned potential PET-OMat", "settings": {"potential": "PET-OMat"}, "run_in": "PET-OMat", "by_quantity": ["bulk modulus: PET-OMat, Reuss's bound at 300 K, on a structure that the potential relaxed and DFT didn't", "Grüneisen parameter, linear thermal expansion: PET-OMat, quasi-harmonic to first order, on a structure that the potential relaxed and DFT didn't, at 300 K", "heat capacity: PET-OMat, quasi-harmonic to first order, at constant pressure, on a structure that the potential relaxed and DFT didn't, at 300 K", "mean linear thermal expansion: PET-OMat, quasi-harmonic to first order, on a structure that the potential relaxed and DFT didn't"], "in_general": "The potential, not DFT, relaxes the crystal, whose phonons are calculated with it pulled and pushed. Grüneisen's relation gives the expansion, at the volume of 0 K. A potential's phonons can change erratically with strain. Which axis expands most is often wrong. The potential gives the forces and stresses. Our own scripts relax the crystal and take its compliance and force constants by finite differences, phonopy interpolates those, and the scripts sum over the modes.", "caveats": ["This first-order formula was chosen here over the full quasi-harmonic one because it matched measured expansions better, and this crystal may have been among those compared."]}, "notes": ["Thermal expansion, quasi-harmonic to first order, in the learned potential PET-OMat, which learned PBE. The potential itself relaxed the crystal, to 11.96 Å³ per atom, and every value here is for that structure, which DFT didn't relax. The phonons are on a dense mesh, with the crystal pulled and pushed a little. It leaves out electrons, spins, defects, melting and other changes of phase, and any anharmonicity beyond the modes' shift with strain."], "structure": {"cell": {"a": 12.282}, "sites": [["Y", "24c", 0.125, 0, 0.25], ["Ga", "16a", 0, 0, 0], ["Ga", "24d", 0.375, 0, 0.25], ["O", "96h", 0.0276, 0.0552, 0.6499]], "relaxed_in": "r²SCAN", "starting_structure": "a measured one from the Crystallography Open Database"}, "values": {"mean_linear_thermal_expansion_at_300_K_by_a_learned_potential_in_10⁻⁶/K": 8.4, "mean_linear_thermal_expansion_from_300_to_1000_K_by_a_learned_potential_in_10⁻⁶/K": 9.8, "mean_Grüneisen_parameter_at_300_K_by_a_learned_potential": 1.39, "thermal_pressure_coefficient_at_300_K_by_a_learned_potential_in_MPa/K": 3.75, "Reuss_bulk_modulus_at_300_K_by_a_learned_potential_in_GPa": "146.3 (and 153.0 at 0 K without vibrations)", "heat_capacity_at_constant_pressure_at_300_K_by_a_learned_potential_in_J/(K·mol_of_atoms)": 19.8, "thermal_expansion_along_a_at_300_K_by_a_learned_potential_in_10⁻⁶/K": 8.4, "thermal_expansion_along_b_at_300_K_by_a_learned_potential_in_10⁻⁶/K": 8.4, "thermal_expansion_along_c_at_300_K_by_a_learned_potential_in_10⁻⁶/K": 8.4}, "notes_on_the_results": {"notes": ["At 300 K the mean linear coefficient is 8.4 × 10⁻⁶/K. The mean coefficient is 3.5 at 100 K, 6.8 at 200 K, 9.2 at 400 K, 9.6 at 500 K, 10.1 at 700 K, 10.3 at 1000 K and 10.4 at 1300 K, and averages 9.8 from 300 to 1000 K. The modes and the stiffness are kept as at 0 K, so a real crystal's coefficient usually rises further when hot.", "At 300 K the coefficient is the mean Grüneisen parameter, 1.39, times the heat capacity, 2.71 J/(K cm³), over three times the bulk modulus, 148.7 GPa by Reuss's bound, all at the volume that zero-point motion gives at 0 K. The first two multiply to the thermal pressure coefficient, by which the pressure rises at fixed volume: 3.75 MPa/K.", "The lowest third of the modes, at 154 cm⁻¹ on average and with 49% of their kinetic energy on Ga, have a Grüneisen parameter of 1.49, and add 3.6 × 10⁻⁶/K to the mean coefficient. For the middle third (313 cm⁻¹, 74% on O) those are 1.37 and 2.9, and for the highest (550 cm⁻¹, 92% on O) 1.24 and 1.9.", "Zero-point motion changes the static crystal's volume by +0.74%, and warming to 300 K by a further +0.43%. That takes the bulk modulus from the static crystal's 153.0 GPa to 146.3. The heat capacity at 300 K is 19.6 J/(K·mol of atoms) at constant volume, and 19.8 at constant pressure."]}, "run_times": {"this_calculation": ["The learned potential PET-OMat, relaxation (80 atoms): 13 s on 4 vCPUs (Intel Xeon).", "The learned potential PET-OMat, relaxation, and quasi-harmonic phonons in supercells (80-atom unit cell): 84 s on 16 vCPUs (AMD EPYC).", "Together these used 23 vCPU-minutes."]}}